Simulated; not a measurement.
{"formula": "Ag2NpI6", "space_group": "R3", "property": "altermagnetism and spin splitting", "method": {"name": "r²SCAN+rVV10", "program": "dft", "known_error": "Its classing of a given order agreed with a second analysis for all 137 antiferromagnets in our tests, so it is as sure as the calculated order and structure."}, "notes": ["These values belong to the calculated collinear order, which may well not be the real one, and another order would have others.", "The values leave out spin–orbit coupling.", "The remaining notes are on the crystal's structure and ground state.", "A partly filled 5f shell has several states in r²SCAN, and a calculation can end in one that is up to 0.1 eV per atom above the lowest, with another gap and another ranking of the magnetic orders.", "The moments on neptunium are the spins alone, without the orbital moment, which opposes the spin and is usually as large or larger. The real moments on neptunium, and their order, may be quite different, or they may vanish.", "r²SCAN puts the filled 5f levels of neptunium too high and the empty ones too low, so the real gap may be much wider than r²SCAN's, as it was by 1.5 to 2 eV in our tests of three dioxides.", "r²SCAN+rVV10 can choose the wrong magnetic order, or give one to a crystal that really has none."], "caution": "The crystal's structure or ground state is in some doubt; see the notes after the results.", "structure": {"cell": {"a": 7.332, "c": 20.896}, "sites": [["Ag", "3a", 0, 0, 0], ["Ag", "3a", 0, 0, 0.1617], ["Np", "3a", 0, 0, 0.3314], ["I", "9b", -0.0062, 0.6527, 0.0821], ["I", "9b", -0.0009, 0.3367, 0.9139]], "relaxed_in": "r²SCAN+rVV10", "starting_structure": "a calculated one from the Open Quantum Materials Database"}, "values": {"is_altermagnet": false, "largest_spin_moment_within_a_sphere_μB": 3.19}, "ground_state": {"method": "r²SCAN+rVV10", "program": "dft", "energy_above_hull_meV_per_atom": 9, "magnetic_order": "antiferromagnetic", "kind_of_order_is_decided_in_this_method": false}, "notes_on_the_results": {"notes": ["In the calculated order, spins are opposed in 2/3 of the Np–Np pairs at 7.33 Å and in 1/3 at 8.15 Å. The real crystal's pattern can be another.", "It isn't an altermagnet, since a translation takes one spin's atoms to the other's, which makes the two spins' bands the same at every k-point. None of the orders that were searched is one.", "The remaining notes are on the crystal's structure and ground state.", "The crystal's relaxation moved far from the starting structure.", "The crystal's strongest bonds, judged by their lengths, formed layers before its relaxation, and now form a three-dimensional network.", "The magnetic order is undecided, since the lowest states are too close to rank with confidence.", "The gap depends on the order: in r²SCAN+rVV10 and on the same k-points, another state, with a net moment of 3.0 μB per formula unit, has a gap that is 0.07 eV narrower.", "The ground state's band edges weren't searched for again with spin–orbit coupling, so its gap with that may be too wide."]}}